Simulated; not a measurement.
{"formula": "MnPt7Ge2", "space_group": "I4/mmm", "property": "magnetic moments under pressure", "method": {"name": "r²SCAN, from cells of slightly less and more volume with the shape and atoms relaxed, at 0 K", "program": "dft", "known_error": "In our tests of r²SCAN on three strongly magnetic metals, the net moment's fall with pressure was within 12% of the measured one in two of them, but three times too small in YFe₂, and in 29 crystals whose d ln m/d ln V was 1 or more, another meta-GGA found no magnetic order in half, and typically differed by a factor of two in the rest."}, "notes": ["The values leave out spin–orbit coupling.", "The remaining notes are on the crystal's structure and ground state.", "r²SCAN can give a metal moments that are too large, or that the real one lacks, and can choose the wrong order."], "structure": {"cell": {"a": 3.987, "c": 20.087}, "sites": [["Mn", "2a", 0, 0, 0], ["Pt", "2b", 0, 0, 0.5], ["Pt", "4d", 0, 0.5, 0.25], ["Pt", "8g", 0, 0.5, 0.0975], ["Ge", "4e", 0, 0, 0.3271]], "relaxed_in": "r²SCAN", "starting_structure": "a calculated one from the Alexandria database"}, "values": {"log_moment_slope_with_log_volume": 0.23, "hydrostatic_bulk_modulus_GPa": 206}, "ground_state": {"method": "r²SCAN", "program": "dft", "energy_above_hull_meV_per_atom": 3, "magnetic_order": "antiferromagnetic"}, "notes_on_the_results": {"notes": ["With 2% less and more volume (steps of 0.02 in ln V), and the shape and atoms relaxed, in the same magnetic order, the pressure changes by +4.34 and −3.91 GPa, which is a bulk modulus of 206 GPa. Each 1% of volume changes a by 0.29% and c by 0.42%.", "The integral of the spin density's size, which is 0.51 μB per atom, changes by −0.46% when squeezed and by +0.45% when stretched, so d ln m/d ln V is 0.23."]}, "run_times": {"this_property": ["r²SCAN relaxation in a fixed cell, 7 runs (20 atoms, 324 k-points, spin-polarised): from 43 s (2 steps) to 69 s (4 steps) on 16 vCPUs (AMD EPYC), summing to 6.6 min."]}}